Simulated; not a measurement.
{"formula": "SrCu2P4", "space_group": "I4/mmm", "property": "electric field gradients and quadrupole couplings", "method": {"name": "r²SCAN", "program": "dft", "known_error": "In our tests on 74 crystals, 83 quadrupole couplings of various elements lay typically 10% from the measured ones, and within 25% four times in five, though small ones can be far off."}, "notes": ["The gradients are for atoms at rest. Vzz is the tensor's principal value of largest size. A coupling is the size of eQVzz/h, for the isotope's tabulated quadrupole moment Q (Stone, IAEA, INDC(NDS)-0833, 2021)."], "caution": "Some of these results are doubtful; see the notes after them.", "values": {"sites": {"Sr": {"Vzz_1e21_V_per_m2": -4.27, "asymmetry": 0.0, "isotope": "87Sr", "quadrupole_coupling_size_MHz": 31.5, "highest_NQR_line_MHz": 5.25}, "Cu": {"Vzz_1e21_V_per_m2": 1.57, "asymmetry": 0.0, "Vzz_axis": "along c", "isotope": "63Cu", "quadrupole_coupling_size_MHz": 8.33, "highest_NQR_line_MHz": 4.17}, "P": {"Vzz_1e21_V_per_m2": 8.25, "asymmetry": 0.96}}}, "structure": {"cell": {"a": 6.69, "c": 5.763}, "sites": [["Sr", "2a", 0, 0, 0], ["Cu", "4d", 0, 0.5, 0.25], ["P", "8j", 0.2647, 0.5, 0]], "relaxed_in": "r²SCAN", "starting_structure": "a calculated one from the Alexandria database"}, "ground_state": {"method": "r²SCAN", "program": "dft", "energy_above_hull_meV_per_atom": 85, "magnetic_order": "none"}, "notes_on_the_results": {"notes": ["By Löwdin's projections, Cu's d orbitals hold 9.69 electrons, and dxy + dx²−y² − (dxz + dyz)/2 − dz² is −0.01, with z along the axis of Vzz. These counts move charge from anions to cations, so they compare only between sites with like neighbours, and to about 0.03 electron. A positive imbalance makes Vzz more positive, but uneven p orbitals, which aren't counted, often outweigh it.", "At Sr and P, a coarser mesh of k-points may change the gradient by up to a quarter, or by 0.04 × 10²¹ V/m² where it is small.", "Where the asymmetry is near 1, Vzz's sign and axis say little.", "The remaining notes are on the crystal's structure and ground state.", "The crystal lies 85 meV per atom above another structure of this formula, one built by analogy with a form of BaCu₂P₄, in space group Fddd."]}, "run_times": {"this_property": ["r²SCAN single point with electric field gradients (7 atoms, 2,880 k-points): 12 s on 16 vCPUs (Intel Xeon).", "r²SCAN single point with electric field gradients (7 atoms, 1,536 k-points): 18 s on 4 vCPUs (Intel Xeon).", "r²SCAN single point (7 atoms, 9×9×9 k-mesh): 23 s on 4 vCPUs (Intel Xeon).", "Together these used 5.9 vCPU-minutes."]}}